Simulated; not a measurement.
{"material": "amorphous SiO₂/largely crystalline HfO₂ with an oxide layer of 75% Al and 25% Pb", "family": "dipole layers between amorphous silica and largely crystalline hafnia", "design": {"dopant": "Pb", "codopant": "Al", "share": 75}, "added_cations_1e14_per_cm2": {"Al": 5.44, "Pb": 1.81}, "method": "Learned potentials made this structure. NEP89 quenched the two films, and PET-MAD relaxed them, and then, with every mass set to 25 u, melted the middle of the stack at 5000 K, held it at 3200 K for 4.5 ps, cooled it to 1400 K in 9 ps and then to 100 K, and relaxed it. r²SCAN at 500 eV (PAW, Γ point, dipole correction) then relaxed it for up to 12 steps, towards 0.12 eV/Å. Atoms tagged 0 stayed where the potentials put them, and those tagged 2 moved as one body. The undoped stacks' and crystalline oxides' values were calculated beforehand in the DFT code, with the same PAW files. A threshold shift is the vacuum step of a blank, which is the same stack with a layer of HfO₂, less this stack's.", "check_against_measurements": "This method missed its check: for six elements, differences between mean shifts were 0.32 V off, where 0.25 was allowed and predicting no change gives 0.44. That supports a large change's direction, and not its size. The other quantities are unchecked. Measured with Al alone, in other stacks: +40 mV for each 10¹⁴/cm² (Suarez-Segovia et al., IEEE Electron Device Letters), and +0.12 V for 0.56 nm of its oxide (Zheng et al., IEEE Transactions on Electron Devices, 2022). No measured shift was compared for Pb.", "limits": "There is no silicon channel, gate metal or fixed charge, and the layer was put at the interface by hand. The potentials have no explicit long-range electrostatics. PET-MAD's energies favour large dipoles more than r²SCAN's do, so it probably exaggerates differences between layers. The slab's free faces can set its gap. The melt's height is fixed by an assumed volume for each oxide, which the added thickness mostly repeats.", "note": "This is one small glass. Its step scatters from glass to glass by 0.6 to 1.2 V, depending on the layer, so only the mean of many is a prediction. A state's shares are as the DFT code divides it among the atoms, and another division would give other shares.", "zero_of_the_shifts": "The blank only adds HfO₂ to HfO₂, which should shift nothing, yet its vacuum step lies 0.26 ± 0.05 V from that of the stack with no layer, for an unknown cause. So the zero of these shifts is unsure by about that much, and those from the blank were mostly more negative than the measured ones. This layer's mean shift is negative from the blank and positive from the stack with no layer, so the calculation doesn't show which way it moves a threshold.", "threshold_shift_of_all_cells_V": {"mean": -0.208, "standard_error": 0.081, "cells": 128, "mean_from_the_stack_with_no_layer": 0.057}, "r2SCAN": {"vacuum_step_hafnia_less_silica_eV": -1.154, "slab_gap_eV": 3.797, "highest_filled_state_shares": {"O": 0.95, "Si": 0.0, "Hf": 0.05, "Pb": 0.0, "Al": 0.0}, "lowest_empty_state_shares": {"O": 0.39, "Si": 0.02, "Hf": 0.02, "Pb": 0.56, "Al": 0.0}, "threshold_shift_V": -0.39, "largest_force_left_eV_per_angstrom": 0.101, "dopants": {"Al": {"effective_coordination_number": 4.02, "oxygen_bond_angstrom": 1.787, "share_of_its_oxygens_on_Si": 0.37, "share_of_its_oxygens_on_Hf": 0.63}, "Pb": {"effective_coordination_number": 2.53, "oxygen_bond_angstrom": 2.313, "share_of_its_oxygens_on_Si": 0.33, "share_of_its_oxygens_on_Hf": 0.67}}, "Si_O_Si_bridges": 43, "oxygens_on_one_Si": 11, "O_O_bonds": 0}, "structure_from_the_learned_potentials": {"cell_angstrom": [10.5, 10.5, 29.0], "elements": "O Si Si Si O O O Si O O O O O O O Si O O Si Si O O Si O O Si O O Si O Si O Si O Si O O O Si O O O O O Si Si O O O Si O O O O Si O O Si O O O O O Si O Si O Si Si Si O O O O O Hf O Hf O O Hf Hf Hf Hf Hf O O O Hf O O O O Hf O Hf O O O O O O O O O O O O O Hf O Hf Hf O Hf Hf O O O O Hf Hf O O O Hf O O Hf O Hf Hf Hf O O O Hf O O O O Hf O O O Pb O Al Pb O O O Al Al O O Al O Al O Al O O", "tags": "1110101001101010110001001000111010000111111011110110101010000101001110101111211111112121212222212212122212221221222111112111222111222211221221211111111111111111111", "positions_angstrom": [[9.531, 10.334, 10.606], [6.15, 9.624, 10.386], [9.067, 7.965, 13.916], [6.634, 8.382, 7.565], [4.775, 0.09, 12.816], [3.826, 2.789, 8.879], [6.486, 2.139, 12.759], [9.465, 2.589, 8.332], [0.504, 2.255, 7.868], [7.305, 9.251, 11.486], [1.302, 6.631, 10.725], [0.215, 10.23, 7.826], [4.699, 8.993, 10.786], [9.564, 5.928, 6.145], [5.962, 0.741, 10.521], [0.152, 10.073, 6.19], [0.714, 0.964, 12.432], [7.282, 3.863, 11.105], [8.408, 1.641, 5.896], [4.251, 2.934, 7.34], [5.741, 6.997, 7.566], [9.736, 9.062, 12.771], [5.97, 5.375, 7.487], [7.142, 5.053, 6.424], [6.398, 6.358, 11.328], [5.689, 0.572, 6.158], [8.088, 7.968, 7.021], [10.138, 7.206, 8.455], [10.195, 1.301, 10.993], [0.972, 4.687, 12.837], [6.235, 4.936, 10.53], [8.391, 1.663, 7.53], [3.635, 3.383, 10.37], [6.766, 9.087, 9.007], [2.854, 0.858, 6.203], [1.548, 0.157, 5.531], [4.211, 0.313, 5.488], [1.141, 1.032, 10.053], [10.3, 6.675, 9.974], [4.1, 3.472, 15.892], [4.653, 4.592, 10.737], [2.422, 2.167, 14.553], [2.151, 3.984, 10.652], [4.683, 4.481, 7.04], [8.896, 9.076, 11.302], [4.142, 9.131, 12.339], [4.939, 7.896, 13.075], [9.458, 2.32, 9.898], [3.076, 2.492, 6.278], [5.578, 3.7, 16.518], [10.098, 5.083, 10.422], [6.43, 4.784, 8.923], [9.226, 7.622, 10.728], [9.149, 4.119, 7.936], [6.204, 6.875, 12.882], [2.651, 0.53, 7.813], [2.55, 9.12, 12.596], [9.586, 7.378, 6.922], [9.504, 0.503, 5.497], [8.792, 3.213, 5.497], [6.974, 1.133, 5.307], [4.047, 2.28, 11.534], [6.045, 9.573, 6.652], [5.344, 1.33, 11.915], [5.433, 1.809, 7.194], [8.686, 4.574, 6.442], [8.35, 4.129, 13.474], [7.871, 3.01, 12.353], [1.05, 5.045, 11.243], [1.196, 0.878, 8.447], [9.091, 1.982, 12.177], [10.424, 8.464, 6.025], [9.966, 6.363, 18.539], [4.899, 4.931, 19.7], [1.333, 2.426, 19.997], [8.194, 6.621, 17.532], [10.096, 1.215, 21.878], [2.977, 3.869, 19.501], [0.016, 10.45, 18.792], [1.126, 1.371, 16.886], [4.672, 1.039, 18.509], [9.821, 4.31, 19.508], [10.112, 8.584, 19.362], [6.571, 8.988, 19.412], [6.596, 4.994, 23.266], [1.291, 5.021, 19.489], [4.847, 8.946, 23.631], [3.034, 2.458, 18.07], [4.847, 7.578, 22.161], [8.985, 0.922, 16.483], [3.092, 3.743, 21.681], [6.596, 6.462, 21.872], [10.099, 3.743, 21.684], [10.095, 4.992, 23.269], [3.094, 1.214, 21.875], [10.236, 9.788, 16.551], [4.843, 3.696, 23.631], [1.348, 8.942, 23.632], [5.909, 2.79, 17.834], [10.095, 6.462, 21.876], [4.924, 7.631, 19.991], [1.348, 3.696, 23.643], [1.345, 0.885, 23.693], [8.346, 0.889, 23.692], [4.299, 0.806, 16.529], [8.342, 6.14, 23.69], [6.603, 3.741, 21.683], [4.847, 0.887, 23.685], [8.804, 8.628, 17.743], [4.846, 2.328, 22.16], [6.603, 8.991, 21.677], [3.2, 8.85, 19.593], [1.345, 7.577, 22.158], [1.345, 6.139, 23.69], [8.346, 7.579, 22.158], [10.306, 4.979, 14.572], [8.349, 2.82, 20.054], [0.998, 5.53, 16.016], [6.531, 0.059, 18.122], [10.346, 2.863, 14.937], [10.096, 10.239, 23.264], [1.484, 6.373, 17.784], [1.419, 7.848, 20.011], [4.84, 2.421, 20.075], [3.098, 6.463, 21.876], [6.598, 10.242, 23.262], [10.098, 8.992, 21.677], [8.28, 8.0, 20.093], [6.566, 3.674, 19.612], [3.273, 7.64, 17.959], [1.345, 2.33, 22.167], [8.348, 2.332, 22.165], [3.095, 10.239, 23.262], [8.351, 3.697, 23.642], [4.888, 10.058, 19.877], [2.741, 0.085, 18.824], [3.095, 4.991, 23.267], [6.599, 1.213, 21.873], [0.816, 8.305, 17.396], [4.848, 6.139, 23.693], [8.349, 8.946, 23.634], [4.789, 6.33, 18.289], [3.095, 8.991, 21.676], [10.109, 6.784, 13.794], [7.593, 7.553, 13.41], [3.465, 4.015, 13.77], [6.683, 3.282, 15.423], [0.818, 1.603, 14.133], [6.78, 0.44, 15.901], [8.998, 8.773, 15.27], [6.424, 7.588, 17.909], [5.975, 5.606, 13.863], [0.999, 9.781, 13.031], [7.262, 4.773, 14.717], [3.167, 5.157, 17.87], [0.728, 10.353, 14.695], [2.995, 1.994, 16.278], [8.494, 5.612, 15.726], [1.374, 1.189, 18.704], [9.956, 3.478, 17.795], [10.072, 2.275, 16.594], [5.879, 5.27, 16.863], [7.833, 5.153, 18.96]]}, "structure_after_r2SCAN": {"cell_angstrom": [10.5, 10.5, 29.0], "elements": "O Si Si Si O O O Si O O O O O O O Si O O Si Si O O Si O O Si O O Si O Si O Si O Si O O O Si O O O O O Si Si O O O Si O O O O Si O O Si O O O O O Si O Si O Si Si Si O O O O O Hf O Hf O O Hf Hf Hf Hf Hf O O O Hf O O O O Hf O Hf O O O O O O O O O O O O O Hf O Hf Hf O Hf Hf O O O O Hf Hf O O O Hf O O Hf O Hf Hf Hf O O O Hf O O O O Hf O O O Pb O Al Pb O O O Al Al O O Al O Al O Al O O", "tags": "1110101001101010110001001000111010000111111011110110101010000101001110101111211111112121212222212212122212221221222111112111222111222211221221211111111111111111111", "positions_angstrom": [[9.498, 10.14, 10.501], [6.065, 9.541, 10.372], [8.939, 7.733, 13.82], [6.634, 8.382, 7.565], [4.599, -0.08, 12.737], [3.826, 2.789, 8.879], [6.311, 1.978, 12.701], [9.465, 2.589, 8.332], [0.504, 2.255, 7.868], [7.217, 9.217, 11.49], [1.125, 6.557, 10.802], [0.215, 10.23, 7.826], [4.651, 8.811, 10.723], [9.564, 5.928, 6.145], [5.772, 0.637, 10.472], [0.152, 10.073, 6.19], [0.566, 0.718, 12.384], [7.195, 3.665, 11.032], [8.408, 1.641, 5.896], [4.251, 2.934, 7.34], [5.741, 6.997, 7.566], [9.642, 8.802, 12.666], [5.97, 5.375, 7.487], [7.142, 5.053, 6.424], [6.356, 6.208, 11.332], [5.689, 0.572, 6.158], [8.088, 7.968, 7.021], [10.138, 7.206, 8.455], [10.104, 1.125, 10.942], [0.777, 4.434, 12.739], [6.194, 4.808, 10.52], [8.391, 1.663, 7.53], [3.562, 3.328, 10.371], [6.766, 9.087, 9.007], [2.854, 0.858, 6.203], [1.548, 0.157, 5.531], [4.211, 0.313, 5.488], [1.099, 0.959, 10.05], [10.18, 6.585, 9.949], [4.057, 2.996, 15.784], [4.619, 4.482, 10.766], [2.257, 1.881, 14.498], [2.091, 3.97, 10.579], [4.683, 4.481, 7.04], [8.78, 8.934, 11.22], [4.035, 8.933, 12.253], [4.811, 7.706, 13.024], [9.437, 2.232, 9.884], [3.076, 2.492, 6.278], [5.53, 3.21, 16.411], [10.005, 4.973, 10.31], [6.43, 4.784, 8.923], [8.998, 7.46, 10.628], [9.149, 4.119, 7.936], [6.075, 6.676, 12.876], [2.651, 0.53, 7.813], [2.439, 8.884, 12.458], [9.586, 7.378, 6.922], [9.504, 0.503, 5.497], [8.792, 3.213, 5.497], [6.974, 1.133, 5.307], [3.876, 2.178, 11.521], [6.045, 9.573, 6.652], [5.153, 1.192, 11.874], [5.433, 1.809, 7.194], [8.686, 4.574, 6.442], [8.216, 3.889, 13.393], [7.724, 2.772, 12.278], [0.916, 4.926, 11.192], [1.196, 0.878, 8.447], [8.906, 1.706, 12.094], [10.424, 8.464, 6.025], [9.808, 5.903, 18.442], [4.72, 4.418, 19.571], [1.156, 1.922, 19.869], [8.012, 6.171, 17.501], [9.893, 0.674, 21.747], [2.799, 3.376, 19.379], [-0.137, 9.968, 18.686], [0.906, 0.927, 16.78], [4.498, 0.529, 18.368], [9.64, 3.841, 19.43], [9.923, 8.092, 19.235], [6.366, 8.482, 19.322], [6.393, 4.453, 23.135], [1.113, 4.524, 19.391], [4.644, 8.405, 23.5], [2.87, 1.983, 17.932], [4.644, 7.037, 22.03], [8.822, 0.513, 16.431], [2.888, 3.203, 21.55], [6.392, 5.921, 21.741], [9.896, 3.203, 21.553], [9.892, 4.452, 23.138], [2.891, 0.674, 21.744], [10.158, 9.419, 16.478], [4.64, 3.156, 23.5], [1.145, 8.402, 23.501], [5.817, 2.258, 17.699], [9.892, 5.922, 21.745], [4.708, 7.116, 19.876], [1.145, 3.155, 23.512], [1.142, 0.345, 23.562], [8.142, 0.348, 23.561], [4.126, 0.317, 16.394], [8.139, 5.6, 23.559], [6.4, 3.201, 21.552], [4.644, 0.346, 23.554], [8.64, 8.159, 17.609], [4.643, 1.787, 22.029], [6.4, 8.45, 21.546], [2.997, 8.362, 19.461], [1.142, 7.037, 22.027], [1.142, 5.598, 23.559], [8.143, 7.039, 22.027], [10.114, 4.662, 14.467], [8.165, 2.299, 19.929], [0.876, 5.116, 15.882], [6.359, -0.457, 18.033], [10.155, 2.516, 14.853], [9.893, 9.699, 23.133], [1.312, 5.911, 17.687], [1.23, 7.337, 19.873], [4.66, 1.905, 19.934], [2.894, 5.923, 21.745], [6.395, 9.702, 23.131], [9.895, 8.451, 21.546], [8.081, 7.457, 19.941], [6.402, 3.168, 19.49], [3.096, 7.158, 17.833], [1.142, 1.79, 22.036], [8.145, 1.791, 22.034], [2.892, 9.698, 23.131], [8.148, 3.157, 23.511], [4.679, 9.548, 19.753], [2.56, -0.405, 18.671], [2.892, 4.451, 23.136], [6.396, 0.673, 21.742], [0.65, 7.848, 17.272], [4.644, 5.599, 23.562], [8.146, 8.405, 23.503], [4.603, 5.835, 18.181], [2.892, 8.45, 21.544], [9.925, 6.504, 13.742], [7.434, 7.403, 13.382], [3.237, 3.794, 13.829], [6.649, 2.917, 15.307], [0.672, 1.282, 14.09], [6.733, -0.141, 15.832], [8.874, 8.572, 15.15], [6.224, 7.113, 17.812], [5.849, 5.392, 13.84], [0.89, 9.515, 12.916], [7.106, 4.472, 14.658], [2.979, 4.673, 17.753], [0.646, 10.02, 14.598], [2.906, 1.567, 16.151], [8.35, 5.277, 15.668], [1.208, 0.709, 18.577], [9.767, 3.086, 17.689], [9.875, 1.89, 16.493], [5.77, 4.78, 16.81], [7.666, 4.679, 18.933]]}, "run_times": ["melt and quench of 2 cells with the learned potential PET-MAD, 64 runs (163 atoms): 2,264 to 5,360 s each on 4 vCPUs (AMD EPYC, Intel Xeon).", "r²SCAN relaxation, 128 runs (163 atoms): 98 to 851 s each on 16 vCPUs (AMD EPYC, Intel Xeon).", "HSE06 single point, 4 runs (163 atoms): 408 to 839 s each on 16 vCPUs (AMD EPYC, Intel Xeon)."]}